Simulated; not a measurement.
{"formula": "Li2Pd(OH)6", "space_group": "P-3", "property": "Bader charges", "method": {"name": "r²SCAN+rVV10, with Bader's analysis of the density", "program": "our DFT code", "known_error": "In our tests on over 100 crystals, our DFT code's and VASP's mean charges of an element differed by 0.01 e in the median, and by about 0.3 e at most, in perchlorates, where our DFT code's match a calculation with all the electrons."}, "notes": ["A Bader charge is not an oxidation state: in a salt it's usually smaller, and in an alloy it also counts how the atoms share the space.", "Our own script averages the atoms' charges, and gives any maximum of the density on a bond between two like atoms of a non-metal or metalloid to those atoms.", "The remaining notes are on the crystal's structure and ground state.", "In our tests on compounds of Rh, Ir, Pd, Pt or Au with oxygen or a halogen, the gap in r²SCAN+rVV10 was typically 30 to 50% narrower than HSE06's, which may itself be too wide."], "structure": {"cell": {"a": 5.277, "c": 4.47}, "sites": [["Li", "2d", "1/3", "2/3", 0.0444], ["Pd", "1a", 0, 0, 0], ["O", "6g", 0.0088, 0.3228, 0.7585], ["H", "6g", 0.1433, 0.3607, 0.5924]], "relaxed_in": "r²SCAN+rVV10", "starting_structure": "a calculated one, made by putting other elements into a structure from the Materials Project or the Crystallography Open Database and relaxing it with the learned potential PET-OMat"}, "values": {"mean_charges_e": {"Li": 0.91, "Pd": 1.53, "O": -1.15, "H": 0.6}, "mean_basin_volumes_Å3": {"Li": 3.0, "Pd": 10.8, "O": 13.4, "H": 1.7}}, "ground_state": {"method": "r²SCAN+rVV10", "program": "our DFT code", "energy_above_hull_meV_per_atom": 0, "magnetic_order": "none"}, "run_times": {"this_property": ["Our DFT code, r²SCAN+rVV10 single point with Bader charges (15 atoms, 384 k-points): 4 s on 16 vCPUs (Intel Xeon)."]}}